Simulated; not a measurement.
{"material": "amorphous SiO₂/largely crystalline HfO₂ with an oxide layer of 50% Dy and 50% Po", "family": "dipole layers between amorphous silica and largely crystalline hafnia", "design": {"dopant": "Dy", "codopant": "Po", "share": 50}, "added_cations_1e14_per_cm2": {"Dy": 3.63, "Po": 3.63}, "method": "Learned potentials made this structure. NEP89 quenched the two films, and PET-MAD relaxed them, and then, with every mass set to 25 u, melted the middle of the stack at 5000 K, held it at 3200 K for 4.5 ps, cooled it to 1400 K in 9 ps and then to 100 K, and relaxed it. r²SCAN in our DFT code at 500 eV (PAW, Γ point, dipole correction) then relaxed it for up to 12 steps, towards 0.12 eV/Å. Atoms tagged 0 stayed where the potentials put them, and those tagged 2 moved as one body. The undoped stacks' and crystalline oxides' values were calculated beforehand in our DFT code, with the same PAW files. A threshold shift is the vacuum step of a blank, which is the same stack with a layer of HfO₂, less this stack's. The learned potential is poor for open 4f shells, so it melted Y in place of Dy, and only the DFT relaxation tells the two apart. There Dy is trivalent, with its 4f electrons held in the core, so their levels are left out of the gap.", "check_against_measurements": "This method missed its check: for six elements, differences between mean shifts were 0.32 V off, where 0.25 was allowed and predicting no change gives 0.44. That supports a large change's direction, and not its size. The other quantities are unchecked. Measured with Dy alone, in other stacks: about −0.25 V from a 1 nm cap, of which an unknown share reached the interface (Van Elshocht et al., Journal of Vacuum Science and Technology B 27, 209, 2009). No measured shift was compared for Po.", "limits": "There is no silicon channel, gate metal or fixed charge, and the layer was put at the interface by hand. The potentials have no explicit long-range electrostatics. PET-MAD's energies favour large dipoles more than r²SCAN's do, so it probably exaggerates differences between layers. The slab's free faces can set its gap. The melt's height is fixed by an assumed volume for each oxide, which the added thickness mostly repeats.", "note": "This is one small glass. Its step scatters from glass to glass by 0.6 to 1.2 V, depending on the layer, so only the mean of many is a prediction. A state's shares are as our DFT code divides it among the atoms, and another division would give other shares.", "caution": "Some of these results are doubtful; see the notes after them.", "zero_of_the_shifts": "The blank only adds HfO₂ to HfO₂, which should shift nothing, yet its vacuum step lies 0.26 ± 0.05 V from that of the stack with no layer, for an unknown cause. So the zero of these shifts is unsure by about that much, and those from the blank were mostly more negative than the measured ones.", "threshold_shift_of_all_cells_V": {"mean": -0.681, "standard_error": 0.073, "cells": 126, "mean_from_the_stack_with_no_layer": -0.402}, "r2SCAN": {"vacuum_step_hafnia_less_silica_eV": -1.578, "slab_gap_eV": 2.719, "highest_filled_state_shares": {"O": 0.95, "Si": 0.03, "Hf": 0.0, "Dy": 0.01, "Po": 0.0}, "lowest_empty_state_shares": {"O": 0.47, "Si": 0.01, "Hf": 0.02, "Dy": 0.02, "Po": 0.48}, "threshold_shift_V": -0.067, "largest_force_left_eV_per_angstrom": 0.361, "dopants": {"Dy": {"effective_coordination_number": 5.67, "oxygen_bond_angstrom": 2.295, "share_of_its_oxygens_on_Si": 0.35, "share_of_its_oxygens_on_Hf": 0.5}, "Po": {"effective_coordination_number": 3.24, "oxygen_bond_angstrom": 2.038, "share_of_its_oxygens_on_Si": 0.33, "share_of_its_oxygens_on_Hf": 0.33}}, "Si_O_Si_bridges": 42, "oxygens_on_one_Si": 12, "O_O_bonds": 0}, "structure_from_the_learned_potentials": {"cell_angstrom": [10.5, 10.5, 30.0], "elements": "O O O O O O Si Si Si O O O Si O Si Si Si Si O O O O O Si O O O Si O O Si O O O Si O O O Si O O Si O O O O O Si Si O Si O O O O O Si O O Si O Si O Si Si Si O O Si O O O O Hf Hf O Hf Hf O O Hf O O O Hf O O O O O O O Hf O Hf O O O O O Hf Hf O O O Hf Hf Hf O Hf O Hf O O O Hf O Hf O O O O O Hf O O O O O Hf O O Hf O Hf O O O Hf O O Hf Hf O Dy Dy Po O O Dy O O O O O O O O Po Po O O Po Dy O O", "tags": "1100110000001101000110000111010110110110110000010000101110000101010101111222211212222121212221212122212221121111211212122121111222121111111122121111111111111111111111", "positions_angstrom": [[8.0, 5.397, 12.254], [5.424, 6.795, 20.664], [2.245, 6.961, 6.285], [9.739, 0.756, 5.498], [1.989, 1.058, 11.44], [5.68, 10.259, 10.901], [4.377, 3.445, 7.066], [8.325, 4.834, 6.847], [2.793, 5.748, 7.213], [3.972, 4.904, 6.434], [1.731, 2.239, 9.137], [9.006, 8.667, 5.826], [5.342, 0.192, 15.799], [9.001, 5.007, 16.474], [6.05, 4.673, 9.074], [8.837, 1.471, 12.613], [5.438, 9.182, 6.903], [8.047, 7.608, 6.623], [8.058, 1.578, 7.269], [3.983, 2.483, 10.945], [4.227, 8.023, 10.8], [2.16, 9.079, 8.036], [0.265, 2.458, 7.075], [9.608, 6.411, 8.858], [4.755, 3.789, 8.627], [7.05, 3.984, 10.13], [6.192, 8.407, 12.667], [9.959, 9.418, 11.586], [3.973, 8.956, 6.227], [7.889, 2.676, 12.164], [6.451, 1.424, 7.147], [10.36, 1.978, 12.604], [3.371, 3.84, 13.402], [10.213, 9.863, 7.705], [9.396, 6.291, 12.041], [3.663, 5.523, 11.184], [1.187, 9.284, 5.628], [5.648, 6.124, 9.636], [1.113, 0.953, 12.771], [9.506, 5.06, 7.959], [9.649, 6.019, 10.436], [4.24, 4.864, 12.574], [5.422, 9.258, 8.546], [1.712, 4.614, 7.685], [3.032, 2.526, 6.953], [6.487, 8.022, 6.496], [5.645, 2.652, 6.435], [4.137, 6.596, 10.016], [9.346, 2.083, 6.409], [3.34, 6.514, 8.526], [2.411, 8.58, 6.5], [6.914, 4.845, 7.694], [4.021, 9.723, 15.92], [8.411, 7.38, 8.232], [0.262, 9.393, 10.186], [7.256, 9.167, 18.772], [2.852, 1.67, 10.188], [0.404, 7.352, 8.629], [8.251, 6.157, 5.91], [1.647, 2.975, 7.707], [6.047, 0.08, 6.343], [4.929, 9.118, 11.844], [5.942, 1.275, 8.68], [7.202, 4.075, 11.722], [10.173, 9.781, 6.084], [5.136, 0.09, 9.421], [8.738, 3.546, 5.925], [4.743, 6.143, 13.568], [0.667, 8.96, 8.649], [3.558, 0.424, 9.409], [5.699, 0.714, 17.289], [3.967, 9.915, 12.804], [3.917, 9.326, 18.722], [2.003, 4.363, 22.969], [9.0, 4.356, 22.975], [0.252, 0.221, 22.678], [0.257, 6.946, 24.071], [7.28, 7.838, 20.358], [5.528, 9.336, 20.829], [7.255, 5.472, 22.69], [9.037, 10.269, 18.847], [7.255, 0.222, 22.684], [5.506, 5.802, 24.502], [0.236, 2.943, 22.487], [3.753, 1.693, 24.07], [7.702, 7.046, 14.642], [2.002, 0.553, 24.488], [3.769, 4.179, 18.8], [5.5, 2.991, 24.455], [6.499, 9.524, 15.507], [2.012, 8.246, 24.434], [3.771, 8.195, 22.482], [0.248, 1.694, 24.07], [0.269, 9.142, 18.835], [3.762, 6.948, 24.07], [1.462, 0.252, 17.035], [9.007, 8.243, 24.448], [10.194, 8.34, 15.51], [2.007, 5.806, 24.494], [1.995, 2.993, 24.437], [5.507, 9.608, 22.966], [0.212, 7.764, 20.31], [9.003, 0.548, 24.495], [3.756, 0.222, 22.676], [5.512, 8.244, 24.445], [7.079, 2.819, 20.372], [5.775, 0.056, 19.145], [5.506, 4.357, 22.978], [8.873, 0.608, 17.004], [3.593, 2.753, 20.254], [1.981, 4.146, 20.784], [5.447, 5.378, 19.198], [5.498, 0.548, 24.493], [8.992, 3.708, 20.645], [0.248, 6.429, 18.647], [7.251, 1.694, 24.077], [5.288, 1.632, 20.3], [9.002, 9.607, 22.968], [2.014, 1.532, 20.772], [9.01, 5.801, 24.499], [3.761, 2.944, 22.489], [7.06, 6.518, 18.759], [3.759, 5.47, 22.685], [1.814, 0.145, 19.177], [6.926, 3.925, 18.739], [5.457, 4.128, 20.857], [8.428, 1.036, 14.15], [8.994, 2.991, 24.453], [7.249, 2.941, 22.492], [2.005, 9.612, 22.962], [8.988, 9.305, 20.782], [0.253, 5.469, 22.685], [3.736, 7.992, 20.379], [10.469, 1.131, 19.378], [0.395, 2.797, 20.409], [0.671, 3.678, 18.625], [7.635, 1.096, 19.572], [2.05, 6.815, 20.419], [1.966, 5.372, 18.766], [2.098, 9.352, 20.782], [0.251, 8.194, 22.485], [7.259, 6.948, 24.077], [4.012, 8.024, 16.999], [7.261, 8.192, 22.487], [3.994, 1.684, 13.018], [0.127, 6.061, 15.54], [7.66, 8.98, 13.96], [2.204, 7.757, 16.334], [2.005, 1.212, 14.072], [8.862, 5.246, 18.645], [1.83, 4.964, 16.738], [10.484, 2.607, 15.697], [10.348, 5.98, 13.274], [5.745, 4.114, 12.428], [0.489, 9.904, 12.772], [3.82, 6.718, 18.609], [5.3, 1.385, 14.756], [9.222, 8.001, 11.993], [6.236, 5.66, 14.876], [1.388, 9.483, 15.43], [2.986, 1.701, 18.512], [5.288, 6.62, 16.342], [8.577, 2.253, 15.917], [1.811, 2.725, 16.828], [8.767, 0.079, 11.711], [8.976, 6.724, 20.52]]}, "structure_after_r2SCAN": {"cell_angstrom": [10.5, 10.5, 30.0], "elements": "O O O O O O Si Si Si O O O Si O Si Si Si Si O O O O O Si O O O Si O O Si O O O Si O O O Si O O Si O O O O O Si Si O Si O O O O O Si O O Si O Si O Si Si Si O O Si O O O O Hf Hf O Hf Hf O O Hf O O O Hf O O O O O O O Hf O Hf O O O O O Hf Hf O O O Hf Hf Hf O Hf O Hf O O O Hf O Hf O O O O O Hf O O O O O Hf O O Hf O Hf O O O Hf O O Hf Hf O Dy Dy Po O O Dy O O O O O O O O Po Po O O Po Dy O O", "tags": "1100110000001101000110000111010110110110110000010000101110000101010101111222211212222121212221212122212221121111211212122121111222121111111122121111111111111111111111", "positions_angstrom": [[7.863, 5.453, 12.145], [4.503, 6.276, 20.052], [2.245, 6.961, 6.285], [9.739, 0.756, 5.498], [1.846, 1.18, 11.46], [5.572, 10.246, 10.915], [4.377, 3.445, 7.066], [8.325, 4.834, 6.847], [2.793, 5.748, 7.213], [3.972, 4.904, 6.434], [1.731, 2.239, 9.137], [9.006, 8.667, 5.826], [4.717, -0.357, 15.48], [7.939, 4.669, 16.03], [6.05, 4.673, 9.074], [8.554, 1.399, 12.384], [5.438, 9.182, 6.903], [8.047, 7.608, 6.623], [8.058, 1.578, 7.269], [3.963, 2.399, 10.934], [4.062, 8.03, 10.686], [2.16, 9.079, 8.036], [0.265, 2.458, 7.075], [9.608, 6.411, 8.858], [4.755, 3.789, 8.627], [7.02, 3.931, 10.112], [5.911, 8.289, 12.569], [9.753, 9.449, 11.423], [3.973, 8.956, 6.227], [7.645, 2.699, 12.218], [6.451, 1.424, 7.147], [10.058, 1.991, 12.527], [3.279, 3.756, 13.355], [10.213, 9.863, 7.705], [9.251, 6.336, 11.962], [3.538, 5.538, 11.199], [1.187, 9.284, 5.628], [5.603, 6.083, 9.709], [0.849, 1.04, 12.703], [9.506, 5.06, 7.959], [9.638, 6.006, 10.417], [4.085, 4.91, 12.613], [5.422, 9.258, 8.546], [1.712, 4.614, 7.685], [3.032, 2.526, 6.953], [6.487, 8.022, 6.496], [5.645, 2.652, 6.435], [4.07, 6.562, 10.017], [9.346, 2.083, 6.409], [3.34, 6.514, 8.526], [2.411, 8.58, 6.5], [6.914, 4.845, 7.694], [3.368, 9.189, 15.426], [8.411, 7.38, 8.232], [0.245, 9.396, 10.165], [6.337, 8.617, 18.298], [2.807, 1.633, 10.174], [0.404, 7.352, 8.629], [8.251, 6.157, 5.91], [1.647, 2.975, 7.707], [6.047, 0.08, 6.343], [4.724, 9.09, 11.762], [5.942, 1.275, 8.68], [7.06, 4.12, 11.697], [10.173, 9.781, 6.084], [5.109, 0.091, 9.412], [8.738, 3.546, 5.925], [4.506, 6.08, 13.711], [0.667, 8.96, 8.649], [3.511, 0.392, 9.398], [4.739, 0.289, 16.948], [3.658, 9.868, 12.63], [3.11, 8.759, 18.171], [1.06, 3.814, 22.438], [8.057, 3.808, 22.444], [-0.691, -0.327, 22.146], [-0.686, 6.398, 23.539], [6.413, 7.276, 19.864], [4.566, 8.78, 20.342], [6.312, 4.923, 22.159], [8.098, 9.756, 18.346], [6.312, -0.326, 22.153], [4.563, 5.254, 23.97], [-0.707, 2.394, 21.955], [2.81, 1.145, 23.539], [7.279, 6.719, 14.682], [1.059, 0.005, 23.956], [2.85, 3.69, 18.252], [4.557, 2.442, 23.923], [5.826, 8.917, 15.404], [1.069, 7.698, 23.902], [2.828, 7.647, 21.95], [-0.695, 1.146, 23.538], [-0.655, 8.688, 18.284], [2.818, 6.4, 23.538], [0.675, -0.209, 16.513], [8.064, 7.695, 23.916], [9.489, 8.152, 15.18], [1.064, 5.258, 23.962], [1.052, 2.444, 23.905], [4.564, 9.06, 22.434], [-0.672, 7.305, 19.773], [8.06, -0.0, 23.964], [2.813, -0.326, 22.144], [4.568, 7.696, 23.914], [6.127, 2.324, 19.834], [4.875, -0.48, 18.738], [4.563, 3.809, 22.446], [7.882, 0.026, 16.468], [2.684, 2.268, 19.73], [1.074, 3.618, 20.257], [4.566, 4.902, 18.55], [4.555, -0.001, 23.962], [8.038, 3.189, 20.167], [-0.625, 6.037, 17.964], [6.308, 1.146, 23.546], [4.355, 1.117, 19.825], [8.059, 9.059, 22.437], [1.08, 1.021, 20.245], [8.067, 5.252, 23.968], [2.818, 2.395, 21.957], [6.304, 5.941, 18.368], [2.816, 4.922, 22.154], [0.858, -0.308, 18.65], [6.04, 3.383, 18.154], [4.529, 3.626, 20.284], [7.991, 0.708, 13.761], [8.051, 2.443, 23.922], [6.306, 2.393, 21.961], [1.062, 9.064, 22.43], [8.082, 8.77, 20.254], [-0.69, 4.92, 22.153], [2.816, 7.461, 19.845], [9.521, 0.662, 18.809], [-0.542, 2.287, 19.894], [-0.423, 3.345, 18.219], [6.723, 0.569, 19.113], [1.091, 6.28, 19.931], [1.057, 4.854, 18.328], [1.164, 8.83, 20.21], [-0.692, 7.645, 21.953], [6.316, 6.4, 23.545], [3.306, 7.466, 16.52], [6.318, 7.644, 21.956], [3.774, 1.627, 12.947], [-0.634, 5.844, 15.46], [7.27, 8.649, 14.03], [1.471, 7.28, 15.87], [1.664, 1.304, 14.067], [8.075, 4.681, 18.285], [0.948, 4.484, 16.294], [9.579, 2.185, 15.518], [10.119, 6.031, 13.249], [5.617, 4.222, 12.396], [0.205, 9.998, 12.664], [2.82, 6.223, 18.103], [5.108, 0.862, 14.518], [9.05, 8.039, 11.871], [5.96, 5.216, 14.991], [0.784, 9.038, 14.981], [2.031, 1.267, 18.008], [4.644, 5.86, 16.421], [7.686, 1.755, 15.534], [1.113, 2.254, 16.171], [8.62, 0.14, 11.332], [8.177, 6.196, 20.032]]}, "notes_on_the_results": {"known_limit": "Where our DFT code holds a lanthanide's 4f shell in the core, it uses pslibrary's PAW files with an added f projector. That projector was set by agreement with VASP, so a repeat in VASP isn't wholly independent. "}, "run_times": ["melt and quench of 2 cells with the learned potential PET-MAD, 64 runs (166 atoms): 2,064 to 7,037 s each on 4 vCPUs (AMD EPYC, Intel Xeon).", "r²SCAN relaxation in our DFT code, 128 runs (166 atoms): 518 to 2,985 s each on 16 vCPUs (AMD EPYC, Intel Xeon).", "HSE06 single point in our DFT code, 4 runs (166 atoms): 875 to 1,582 s each on 16 vCPUs (AMD EPYC, Intel Xeon)."]}